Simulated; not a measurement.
{"fragment": "CH2CHCHC", "formula": "C4H4", "face": "θ-CuAl₂(001)", "about": "Part of a network of reactions for the thermal atomic layer deposition of CuAl2 on itself. The slab was cut from the crystal at rev-vdW-DF2's lattice (a = 6.044, c = 4.870 Å), and is 7.1 Å thick, with its lowest 55% of atoms held and Al outermost. In rev-vdW-DF2 it had the lowest surface energy of 29 endings of 9 low-index faces that aren't polar, each in its smallest cell, at chemical potentials midway between those of the film's equilibria with its two neighbouring solids. In rev-vdW-DF2's tests of this slab with Cl, CO and an adatom, a finer k-mesh than the energies' moved an energy of adsorption by up to 0.07 eV (5.8%), a wider cell (where the site was the same) by 0.02 eV (1.8%), and more held layers by 0.10 eV (8.0%), where the percentages are of those energies' mean size. The film is taken to be this form of the crystal, though it may grow in another, or be amorphous.", "method": "Plane-wave PAW DFT. rev-vdW-DF2 made the structures and vibrations, from starts that learned potentials proposed, and r²SCAN+rVV10, optB88-vdW and RPBE are single points on those structures. optB88-vdW is close kin to rev-vdW-DF2, so their agreement shows little, and RPBE has no dispersion, so it binds large fragments too weakly. A star marks what is adsorbed. Each fragment is alone in its cell on a clean face, where a film that grows is crowded and rough. Energies are electronic, with no zero-point energy unless they say so. The slab is Al64Cu24, with its lowest 48 atoms held, in a cell of 1.46 nm² by 25 Å, with a dipole correction. Its k-mesh is 3×3 for structures and 3×3 for energies, which are extrapolated from a Gaussian smearing of 0.2 eV. Each energy had a search for lower electronic states. rev-vdW-DF2's also tested for a magnet, and the other methods have spin only where it found one. Free molecules and solids were relaxed in rev-vdW-DF2 too, in cells and meshes of their own, and each method has one cutoff for them and the slab. Atoms count as bonded within 1.22 times the sum of their covalent radii plus 0.1 Å, and hollows of different stacking aren't told apart. Wavenumbers are with the slab held still, so by the reduced mass the stretch of a bond to one of its atoms is too low, by up to about half where that atom is much the lighter.", "search": "The learned potential PET-MAD relaxed 112 starts, which were made by docking it at random sites. It then tried 64 changes to the lowest. Another learned potential relaxed 144 more starts. DFT relaxed 3 of the proposed structures.", "known_errors": ["Against 9 binding energies of H, O and small molecules on Ru, Rh and Ir, derived from measurements, the mean absolute error was 0.33 eV (29% of the mean size) in rev-vdW-DF2, 0.49 (43%) in r²SCAN+rVV10, 0.33 (29%) in optB88-vdW and 0.29 (25%) in RPBE. In rev-vdW-DF2, all of them were too strong. RPBE's error is mostly that of NH₃ and two alkanes, which it binds too weakly or not at all. In rev-vdW-DF2, 7 differences between them of over 0.2 eV (0.61 on average) were 25% off, and 100% had the right sign. So rev-vdW-DF2 missed our pass mark (0.2 eV and 25%, with differences under 50% off and 85% right in sign). Trends between faces are barely tested. No measured case had a halogen, a precursor or a large ligand, or was on Mo or a compound.", "A random 75 early fragments were searched again, about three times as hard and from another seed. In rev-vdW-DF2 that found a state over 0.1 eV lower (3% of a mean formation energy) in 6 of them, by at most 0.8 eV. The larger ones among them had had about 50 to 65 starts on PET-MAD, where later ones have 112."], "formation_energy_eV": {"reaction": "4 CH4(g) → CH2CHCHC* + 6 H2(g)", "rev-vdW-DF2": 3.95, "r²SCAN+rVV10": 4.5, "optB88-vdW": 3.78, "RPBE": 4.99, "range": "1.21 eV, 28% of their mean size (0.72 eV without RPBE)", "signs": "agree"}, "in_rev-vdW-DF2": {"bonded": "C to 3 Al; C to 1 Al (×2)", "bonds_to_the_slab_Å": {"C1–Al(s)": [1.97, 2.0, 2.05], "C2–Al(s)": [2.32], "C6–Al(s)": [2.08]}, "own_bonds_Å": {"C1–C2": 1.46, "C2–H3": 1.1, "C2–C4": 1.39, "C4–H5": 1.09, "C4–C6": 1.45, "C6–H7": 1.11, "C6–H8": 1.1}, "bader_charge_e": -2.64, "bader_charges_e": {"C1": -1.88, "C2": -0.2, "H3": 0.01, "C4": -0.04, "H5": 0.02, "C6": -0.56, "H7": 0.0, "H8": 0.01}, "work_function_eV": {"clean": 4.06, "with_it": 4.05}, "largest_move_of_a_slab_atom_Å": 0.57, "poses_and_their_eV_above_it_on_the_structures_mesh": [["C to 3 Al; C to 1 Al (×2)", 0.0], ["C to 3 Al; C to 1 Al (×2)", 0.44], ["C to 3 Al; C to 1 Al", 0.5]], "structure_Å": "C1 0.00 0.00 1.27; C2 0.26 -1.02 2.28; H3 1.26 -1.06 2.74; C4 -0.65 -1.97 2.72; H5 -0.28 -2.76 3.38; C6 -2.05 -2.00 2.34; H7 -2.52 -1.00 2.35; H8 -2.65 -2.69 2.95; Al(s) 0.54 -1.55 0.04; Al(s) 1.27 1.25 0.36; Al(s) -1.55 0.56 0.19; Al(s) -2.43 -2.55 0.36"}, "run_times": ["a search for a fragment's poses with the learned potential PET-MAD (96 atoms): 521 s on 16 vCPUs (Intel Xeon).", "relaxations with a learned potential, and not DFT (96 atoms): 18 s on one shared H100.", "rev-vdW-DF2 relaxation of a slab, 4 runs (88 to 96 atoms): 45 to 192 s each on 16 vCPUs (AMD EPYC).", "rev-vdW-DF2 single point on a slab, with a search for lower electronic states, 3 runs (88 to 96 atoms): 29 to 281 s each on 16 vCPUs (AMD EPYC).", "r²SCAN+rVV10 single point on a slab, with a search for lower electronic states, 2 runs (88 to 96 atoms): 112 to 298 s each on 16 vCPUs (AMD EPYC).", "optB88-vdW single point on a slab, with a search for lower electronic states, 2 runs (88 to 96 atoms): 32 to 49 s each on 16 vCPUs (AMD EPYC).", "RPBE single point on a slab, with a search for lower electronic states, 2 runs (88 to 96 atoms): 34 to 141 s each on 16 vCPUs (AMD EPYC, Intel Xeon).", "rev-vdW-DF2 force constants of an adsorbate by finite differences in the DFT code, 2 runs (96 atoms): 605 to 1,045 s each on 16 vCPUs (AMD EPYC)."]}